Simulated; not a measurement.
{"formula": "CaBiMn2O6", "space_group": "Pmn2_1", "property": "magnetic ground state among collinear orders", "method": {"name": "r²SCAN+U (U = 1.7 eV on Mn)", "program": "dft", "known_error": "On oxides and halides with a U in our tests, it told rightly whether a magnet has a net moment or is an antiferromagnet in 158 of 184, missed measured ordered moments by 0.3 μB on average, and gave an order to 10 of 11 that really have none. Its competing phases and elements may have used any of our builds. Put on one zero, their energies agreed within 0.13 meV per atom in nine of ten, but about one magnetic run in fifty ended in another state."}, "notes": ["The moments are spins alone, and a site's is that within a sphere whose radius is about 0.4 of its atom's shortest bond.", "A label such as O1 counts that element's sites, in the structure's order.", "The values with spin–orbit coupling rest on a further run, with no atom moved and the spins started along c. All the others leave it out.", "The polarisation is averaged over about 0.1 eV."], "caution": "Some of these results are doubtful; see the notes after them.", "values": {"magnetic_order": "ferromagnetic", "kind_of_order_is_decided_in_this_method": true, "net_moment_μB_per_formula_unit": 7.0, "magnetisation_T": 0.73, "site_moments_μB": {"Mn": 3.15, "O1": -0.04, "O2": -0.04, "O3": -0.04, "O4": -0.03}, "spin_polarisation_at_fermi_level_percent": 100, "whole_band_gap_of_the_insulating_spin_eV": 2.71, "with_spin_orbit": {"sizes_of_spin_moments_μB": {"Mn": 3.15}, "net_spin_moment_μB_per_formula_unit": 6.99}, "without_it_on_the_same_k_points": {"sizes_of_spin_moments_μB": {"Mn": 3.15}, "net_spin_moment_μB_per_formula_unit": 7.0}, "list_of_orders_from_another_structure_or_filling": [{"order": "parallel spins", "energy_meV_per_magnetic_atom": 0}, {"order": "spins opposed in half of the Mn–Mn pairs at 3.74 Å, half at 3.76 Å and none at 3.86 Å", "energy_meV_per_magnetic_atom": 21}, {"order": "spins opposed in all of the Mn–Mn pairs at 3.74 Å, all at 3.76 Å and none at 3.86 Å", "energy_meV_per_magnetic_atom": 30}, {"order": "spins opposed in none of the Mn–Mn pairs at 3.74 Å, none at 3.76 Å and half at 3.86 Å", "energy_meV_per_magnetic_atom": 93}, {"order": "spins opposed in all of the Mn–Mn pairs at 3.74 Å, all at 3.76 Å and all at 3.86 Å", "energy_meV_per_magnetic_atom": 308}]}, "structure": {"cell": {"a": 7.599, "b": 5.468, "c": 5.374}, "sites": [["Ca", "2a", 0, 0.2049, 0], ["Bi", "2a", 0, 0.703, 0.4813], ["Mn", "4b", 0.2497, 0.2479, 0.4902], ["O", "2a", 0, 0.2701, 0.5677], ["O", "2a", 0, 0.7707, 0.9117], ["O", "4b", 0.2091, 0.4618, 0.2011], ["O", "4b", 0.21, 0.9608, 0.2806]], "relaxed_in": "r²SCAN+U (U = 1.7 eV on Mn)", "starting_structure": "a calculated one from the Alexandria database"}, "ground_state": {"method": "r²SCAN+U", "program": "dft", "energy_above_hull_meV_per_atom": 22}, "notes_on_the_results": {"notes": ["By their coarse meshes of k-points, the list's energies can be several meV off.", "The runs in the list of orders had another structure, spin state or filling of the orbitals than the ground state, so their energies don't measure the coupling of its spins.", "The crystal's relaxation began in space group Cm with 10 atoms in the primitive cell, and didn't keep that symmetry.", "The pairs that O bridges at over 140° are Mn–O–Mn at 3.81 Å (154 to 155°) and 3.85 Å (155°).", "This is the lowest state found from ten collinear starts. The list's distances and energies, per Mn, are from rougher runs with fewer k-points, on the structure to which parallel spins first relaxed. With the two compared states relaxed and with the full k-points, the best other state of short period (spins opposed in all of the pairs at 3.74 Å, all at 3.76 Å and none at 3.86 Å) lies 60 meV per Mn higher. An order that turns over less often, as with two layers up and two down, or unevenly, as with one spin in four, lies closer to parallel spins, at +26 meV per Mn with the full k-points, but isn't counted as the best other state. The list leaves out further states, from +138 up.", "Parallel spins gain 36 meV per Mn by a distortion that changes the crystal's symmetry, to which an opposed order led.", "Another order, which lay 30 meV per Mn above parallel spins in the rougher runs, has no final run on this state's structure. So their lead may be smaller.", "The electrons with a U may settle in several states, and this is the lowest that a search found in this cell.", "It is a half-metal, with its gap in the minority spin.", "The crystal comes out as a metal with its U, which suits insulators: a U favours moments, and an order of charges or orbitals that would open a gap can be missed."]}}